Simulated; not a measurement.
{"fragment": "TiHNCl", "formula": "TiHNCl", "face": "TiN(100)", "about": "Part of a network of reactions for the thermal atomic layer deposition of TiN on itself. The slab was cut from the crystal at rev-vdW-DF2's lattice (a = 4.230 Å), and is 6.4 Å thick, with its lowest 50% of atoms held and N and Ti outermost. In rev-vdW-DF2 it had the lowest surface energy of 6 endings with the film's own formula, of 6 low-index faces that aren't polar, each in its smallest cell. In rev-vdW-DF2's tests of this slab with Cl, CO and an adatom, a finer k-mesh than the energies' moved an energy of adsorption by up to 0.03 eV (1.4%), a wider cell (where the site was the same) by 0.010 eV (0.5%), and more held layers by 0.12 eV (6.2%), where the percentages are of those energies' mean size. Its low work function can bring the program's warning of density in the vacuum, but 7.5 Å more vacuum moved the energies of NH₃, NH₂ and Br by under 0.001 eV (0.1% of their binding). Vibrations are taken on a rigid slab, so by the reduced mass the stretch of a bond to one of its N, other than H's, can be a quarter or more too low.", "method": "Plane-wave PAW DFT. rev-vdW-DF2 made the structures and vibrations, from starts that learned potentials proposed, and r²SCAN+rVV10, optB88-vdW and RPBE are single points on those structures. optB88-vdW is close kin to rev-vdW-DF2, so their agreement shows little, and RPBE has no dispersion, so it binds large fragments too weakly. A star marks what is adsorbed. Each fragment is alone in its cell on a clean face, where a film that grows is crowded and rough. Energies are electronic, with no zero-point energy unless they say so. The slab is Ti48N48, with its lowest 48 atoms held, in a cell of 1.07 nm² by 22.5 Å, with a dipole correction. Its k-mesh is 2×2 shifted for structures and 3×3 for energies, which are extrapolated from a Gaussian smearing of 0.2 eV. Each energy had a search for lower electronic states. rev-vdW-DF2's also tested for a magnet, and the other methods have spin only where it found one. Free molecules and solids were relaxed in rev-vdW-DF2 too, in cells and meshes of their own, and each method has one cutoff for them and the slab. Atoms count as bonded within 1.22 times the sum of their covalent radii plus 0.1 Å, and hollows of different stacking aren't told apart. Wavenumbers are with the slab held still, so by the reduced mass the stretch of a bond to one of its atoms is too low, by up to about half where that atom is much the lighter.", "search": "The learned potential PET-MAD relaxed 112 starts, which were made by docking it at random sites. It then tried 64 changes to the lowest. Another learned potential relaxed 144 more starts. DFT relaxed 2 of the proposed structures.", "known_errors": ["Against 9 binding energies of H, O and small molecules on Ru, Rh and Ir, derived from measurements, the mean absolute error was 0.33 eV (29% of the mean size) in rev-vdW-DF2, 0.49 (43%) in r²SCAN+rVV10, 0.33 (29%) in optB88-vdW and 0.29 (25%) in RPBE. In rev-vdW-DF2, all of them were too strong. RPBE's error is mostly that of NH₃ and two alkanes, which it binds too weakly or not at all. In rev-vdW-DF2, 7 differences between them of over 0.2 eV (0.61 on average) were 25% off, and 100% had the right sign. So rev-vdW-DF2 missed our pass mark (0.2 eV and 25%, with differences under 50% off and 85% right in sign). Trends between faces are barely tested. No measured case had a halogen, a precursor or a large ligand, or was on Mo or a compound.", "In all 26 whole reactions that were checked against tabulated enthalpies (of metal halides, carbonyls and RuO₄), all four methods put the way from the gaseous precursor to the film too far uphill, by a mean 1.6 to 1.9 eV a molecule (47% to 57% of the mean size). Their spread doesn't show this error, and how it's shared among the steps is unknown.", "A random 75 early fragments were searched again, about three times as hard and from another seed. In rev-vdW-DF2 that found a state over 0.1 eV lower (3% of a mean formation energy) in 6 of them, by at most 0.8 eV. The larger ones among them had had about 50 to 65 starts on PET-MAD, where later ones have 112."], "formation_energy_eV": {"reaction": "Ti(solid) + HCl(g) + NH3(g) → TiHNCl* + 1.5 H2(g)", "rev-vdW-DF2": -2.7, "r²SCAN+rVV10": -3.07, "optB88-vdW": -3.01, "RPBE": -1.81, "range": "1.26 eV, 48% of their mean size (0.37 eV without RPBE)", "signs": "agree"}, "in_rev-vdW-DF2": {"bonded": "Ti to 1 N and 4 Ti; Cl to 1 Ti; H to 1 Ti; N to 1 Ti", "bonds_to_the_slab_Å": {"Ti1–N(s)": [1.97], "Ti1–Ti(s)": [2.74, 2.96, 3.08, 3.28], "Cl2–Ti(s)": [2.67], "H3–Ti(s)": [1.97], "N4–Ti(s)": [1.89]}, "own_bonds_Å": {"Ti1–Cl2": 2.37, "Ti1–H3": 1.87, "Ti1–N4": 1.72}, "bader_charge_e": -0.76, "bader_charges_e": {"Ti1": 1.67, "Cl2": -0.7, "H3": -0.57, "N4": -1.15}, "work_function_eV": {"clean": 3.17, "with_it": 3.94}, "d_band_centre_of_the_bonded_atoms_when_clean_eV": 0.79, "largest_move_of_a_slab_atom_Å": 0.3, "wavenumbers_cm-1": "74 118 150 190 246 292 356 564 607 843 1002 1311", "poses_and_their_eV_above_it_on_the_structures_mesh": [["Ti to 1 N and 4 Ti; Cl to 1 Ti; H to 1 Ti; N to 1 Ti", 0.0], ["Ti to 1 N and 4 Ti; Cl to 1 Ti; H to 1 Ti; N to 1 Ti", 0.41]], "structure_Å": "Ti1 0.00 0.00 2.03; Cl2 1.02 -2.06 2.60; H3 0.02 1.86 1.91; N4 -1.69 -0.32 2.01; Ti(s) -0.15 2.12 -0.03; Ti(s) 2.42 0.41 -0.16; Ti(s) -1.92 -0.46 0.13; Ti(s) 0.70 -2.17 -0.05; N(s) 0.27 -0.03 0.08"}, "run_times": ["a search for a fragment's poses with the learned potential PET-MAD (100 atoms): 527 s on 16 vCPUs (Intel Xeon).", "relaxations with a learned potential, and not DFT (100 atoms): 15 s on one shared H100.", "rev-vdW-DF2 relaxation of a slab, 3 runs (96 to 100 atoms): 72 to 145 s each on 16 vCPUs (AMD EPYC, Intel Xeon).", "rev-vdW-DF2 single point on a slab, with a search for lower electronic states, 3 runs (96 to 100 atoms): 50 to 385 s each on 16 vCPUs (AMD EPYC, Intel Xeon).", "r²SCAN+rVV10 single point on a slab, with a search for lower electronic states, 2 runs (96 to 100 atoms): 131 to 157 s each on 16 vCPUs (AMD EPYC).", "optB88-vdW single point on a slab, with a search for lower electronic states, 2 runs (96 to 100 atoms): 105 to 207 s each on 16 vCPUs (Intel Xeon).", "RPBE single point on a slab, with a search for lower electronic states, 2 runs (96 to 100 atoms): 47 to 50 s each on 16 vCPUs (AMD EPYC, Intel Xeon).", "rev-vdW-DF2 force constants of an adsorbate by finite differences in the DFT code (100 atoms): 835 s on 16 vCPUs (Intel Xeon)."]}